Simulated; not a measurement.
{"material": "Nb(110) on PtSi(210) (MnP structure)", "family": "metal films on ceramics with which they would react", "design": {"metal": "Nb(110)", "substrate": "PtSi(210)"}, "interface": "Nb(110) on PtSi(210) (MnP structure)", "metal_structure": "bcc", "model": "A clean film on a clean face, at 0 K. It is strained to a common cell with at least six of its atoms to a layer, and never to a smaller one or a multiple of that, even where the two lattices match, so it usually meets the face at many different sites. The work of adhesion is the work to part them, or twice the metal's surface energy if that is less. The contact angle follows from it by the Young–Dupré equation.", "method": "r²SCAN+rVV10 with PAW at 450 eV, in the DFT code. The learned potential PET-MAD searched for the face's reconstruction and the film's placing, and DFT relaxed the lowest that it found, with the ceramic's lower half held and the film's outer layers rigid. There is no dipole correction. Each material's crystal and surface energy, and an insulator's band edges, were calculated once beforehand, and aren't among this design's timed runs.", "check_against_measurements": {"summary": "This method failed its check. On 45 pairs that would react, changes in the work of adhesion were 1.3 J/m² from those of liquid drops, mostly read at second hand, where 0.45 was allowed and predicting none gives 0.94. Under half of the large changes had the right sign. The drops' works were divided by 0.78, for temperature. A real drop lies on the products of its reaction, while this film lies on the unreacted crystal. The angle was not scored, and the height and any barrier are unchecked.", "properties": {}}, "work_of_adhesion_J_per_m2": 3.66, "work_to_part_J_per_m2": 3.66, "work_to_part_before_sides_relax_J_per_m2": 4.62, "work_to_part_by_PET_MAD_J_per_m2": 3.03, "given_back_as_sides_relax_J_per_m2": {"film": 0.28, "ceramic": 0.67}, "contact_angle_degrees": 61, "metal_surface_energy_J_per_m2": 2.48, "ceramic_surface_energy_mean_of_both_faces_J_per_m2": 1.63, "first_layer_above_highest_ceramic_atom_angstrom": 1.78, "first_layer_to_nearest_ceramic_atom": {"Nb–Si": {"least_angstrom": 2.47, "mean_angstrom": 2.71, "film_atoms": 14, "film_atoms_near_the_least": 9, "near_means_within_angstrom": 0.35}, "Nb–Pt": {"least_angstrom": 2.65, "mean_angstrom": 2.83, "film_atoms": 14, "film_atoms_near_the_least": 13, "near_means_within_angstrom": 0.35}}, "in_the_top_angstrom_of_a_cell_of_the_bare_face": "2 Si and 2 Pt", "area_angstrom2": 108.2, "film_principal_strains": [0.0116, -0.0048], "angle_as_laid_between_film_shortest_in_plane_bond_and_face_shortest_repeat_degrees": 27.1, "k_mesh": [3, 3, 1], "crystals": ["PtSi is indexed in Pnma, with a = 5.602 Å, b = 3.598 Å, c = 5.934 Å, as DFT relaxed it. It started from the Crystallography Open Database's entry 2106969, which PET-MAD relaxed first."], "structure_relaxed_by_PET_MAD": {"cell_angstrom": [[-9.12, 5.934, 0.0], [-9.12, -5.934, 0.0], [0.0, 0.0, 27.93]], "elements": ["Si", "Si", "Si", "Si", "Pt", "Pt", "Pt", "Pt", "Pt", "Pt", "Pt", "Pt", "Si", "Si", "Si", "Si", "Si", "Si", "Si", "Si", "Pt", "Pt", "Pt", "Pt", "Pt", "Pt", "Pt", "Pt", "Si", "Si", "Si", "Si", "Si", "Si", "Si", "Si", "Pt", "Pt", "Pt", "Pt", "Pt", "Pt", "Pt", "Pt", "Si", "Si", "Si", "Si", "Si", "Si", "Si", "Si", "Pt", "Pt", "Pt", "Pt", "Pt", "Pt", "Pt", "Pt", "Si", "Si", "Si", "Si", "Nb", "Nb", "Nb", "Nb", "Nb", "Nb", "Nb", "Nb", "Nb", "Nb", "Nb", "Nb", "Nb", "Nb", "Nb", "Nb", "Nb", "Nb", "Nb", "Nb", "Nb", "Nb", "Nb", "Nb", "Nb", "Nb", "Nb", "Nb", "Nb", "Nb", "Nb", "Nb", "Nb", "Nb", "Nb", "Nb", "Nb", "Nb", "Nb", "Nb", "Nb", "Nb", "Nb", "Nb", "Nb", "Nb", "Nb", "Nb", "Nb", "Nb", "Nb", "Nb", "Nb", "Nb", "Nb", "Nb"], "positions_angstrom": [[-10.449, -2.23, 5.5], [-10.449, 3.705, 5.5], [-15.008, -0.741, 5.501], [-5.888, -0.741, 5.501], [-12.626, -1.153, 5.881], [-3.506, -1.153, 5.881], [-8.067, 4.117, 5.883], [-8.067, -1.817, 5.883], [-4.966, 1.045, 6.846], [-14.086, 1.045, 6.846], [-9.526, -4.015, 6.846], [-9.526, 1.92, 6.846], [-2.42, 0.64, 6.981], [-11.54, 0.64, 6.981], [-6.98, 2.326, 6.982], [-6.98, -3.608, 6.982], [-8.96, 5.568, 7.447], [-8.96, -0.367, 7.447], [-13.519, -2.604, 7.444], [-4.399, -2.604, 7.444], [-15.451, -1.231, 8.015], [-6.331, -1.231, 8.015], [-10.893, -1.738, 8.015], [-10.893, 4.196, 8.015], [-7.828, 1.145, 8.986], [-7.828, -4.789, 8.986], [-3.268, 1.822, 8.986], [-12.389, 1.822, 8.986], [-5.278, 0.489, 9.333], [-14.399, 0.489, 9.333], [-9.838, -3.456, 9.333], [-9.838, 2.478, 9.333], [-7.299, 3.487, 9.834], [-7.204, -2.545, 9.787], [-11.764, -0.46, 9.73], [-2.657, -0.468, 9.808], [-9.111, -1.18, 10.209], [-9.357, 4.732, 10.401], [-13.683, -1.775, 10.173], [-4.672, -1.798, 10.24], [-10.657, -4.73, 11.167], [-10.671, 1.062, 11.101], [-6.051, 1.873, 11.13], [-15.33, 1.725, 11.215], [-8.182, 0.715, 11.603], [-17.113, 0.118, 11.838], [-12.562, -3.362, 11.599], [-12.685, 2.333, 11.403], [-14.465, -0.547, 12.087], [-5.652, -0.528, 12.057], [-10.011, -2.362, 12.114], [-10.383, 4.165, 12.71], [-12.11, -1.298, 12.719], [-3.713, -1.98, 13.132], [-7.055, 4.046, 12.83], [-7.816, -1.305, 12.817], [-3.798, 0.707, 13.004], [-13.525, 1.178, 13.344], [-9.1, 2.246, 13.207], [-8.596, -4.003, 13.242], [-1.383, 0.511, 13.524], [-10.829, 0.604, 13.567], [-5.638, 2.147, 13.555], [-6.122, -2.962, 13.434], [-14.352, -1.479, 15.093], [-17.802, -1.042, 15.03], [-19.736, -3.159, 15.415], [-21.476, -5.398, 15.634], [-18.895, 1.603, 15.742], [-20.97, -0.591, 15.451], [-22.857, -2.865, 15.598], [-24.832, -4.951, 15.316], [-22.063, 2.08, 15.437], [-24.083, -0.3, 15.0], [-25.988, -2.35, 15.447], [-16.418, -3.58, 15.373], [-27.256, 0.153, 15.392], [-29.165, -1.802, 15.225], [-12.744, -1.707, 17.708], [-16.009, -1.31, 17.603], [-17.949, -3.366, 17.684], [-19.835, -5.522, 17.778], [-17.248, 1.223, 17.764], [-19.249, -0.854, 17.71], [-21.188, -2.967, 17.807], [-23.195, -5.162, 17.76], [-20.581, 1.722, 17.804], [-22.558, -0.392, 17.697], [-24.454, -2.562, 17.762], [-23.822, 2.146, 17.648], [-25.706, 0.021, 17.682], [-27.683, -2.081, 17.778], [-14.357, -1.487, 20.1], [-17.614, -1.063, 20.1], [-19.569, -3.183, 20.1], [-21.523, -5.302, 20.1], [-18.917, 1.48, 20.1], [-20.872, -0.639, 20.1], [-22.826, -2.759, 20.1], [-24.78, -4.878, 20.1], [-22.174, 1.904, 20.1], [-24.129, -0.216, 20.1], [-26.083, -2.335, 20.1], [-16.311, -3.606, 20.1], [-27.386, 0.208, 20.1], [-29.34, -1.911, 20.1], [-12.728, -1.699, 22.43], [-15.986, -1.275, 22.43], [-17.94, -3.395, 22.43], [-19.894, -5.514, 22.43], [-17.289, 1.268, 22.43], [-19.243, -0.851, 22.43], [-21.197, -2.971, 22.43], [-23.152, -5.09, 22.43], [-20.546, 1.692, 22.43], [-22.5, -0.428, 22.43], [-24.454, -2.547, 22.43], [-23.803, 2.116, 22.43], [-25.757, -0.004, 22.43], [-27.712, -2.123, 22.43]]}, "structure_relaxed_by_DFT": {"cell_angstrom": [[-9.12, 5.934, 0.0], [-9.12, -5.934, 0.0], [0.0, 0.0, 27.93]], "elements": ["Si", "Si", "Si", "Si", "Pt", "Pt", "Pt", "Pt", "Pt", "Pt", "Pt", "Pt", "Si", "Si", "Si", "Si", "Si", "Si", "Si", "Si", "Pt", "Pt", "Pt", "Pt", "Pt", "Pt", "Pt", "Pt", "Si", "Si", "Si", "Si", "Si", "Si", "Si", "Si", "Pt", "Pt", "Pt", "Pt", "Pt", "Pt", "Pt", "Pt", "Si", "Si", "Si", "Si", "Si", "Si", "Si", "Si", "Pt", "Pt", "Pt", "Pt", "Pt", "Pt", "Pt", "Pt", "Si", "Si", "Si", "Si", "Nb", "Nb", "Nb", "Nb", "Nb", "Nb", "Nb", "Nb", "Nb", "Nb", "Nb", "Nb", "Nb", "Nb", "Nb", "Nb", "Nb", "Nb", "Nb", "Nb", "Nb", "Nb", "Nb", "Nb", "Nb", "Nb", "Nb", "Nb", "Nb", "Nb", "Nb", "Nb", "Nb", "Nb", "Nb", "Nb", "Nb", "Nb", "Nb", "Nb", "Nb", "Nb", "Nb", "Nb", "Nb", "Nb", "Nb", "Nb", "Nb", "Nb", "Nb", "Nb", "Nb", "Nb", "Nb", "Nb"], "positions_angstrom": [[-10.449, -2.23, 5.5], [-10.449, 3.705, 5.5], [-15.008, -0.741, 5.501], [-5.888, -0.741, 5.501], [-12.626, -1.153, 5.881], [-3.506, -1.153, 5.881], [-8.067, 4.117, 5.883], [-8.067, -1.817, 5.883], [-4.966, 1.045, 6.846], [-14.086, 1.045, 6.846], [-9.526, -4.015, 6.846], [-9.526, 1.92, 6.846], [-2.42, 0.64, 6.981], [-11.54, 0.64, 6.981], [-6.98, 2.326, 6.982], [-6.98, -3.608, 6.982], [-8.96, 5.568, 7.447], [-8.96, -0.367, 7.447], [-13.519, -2.604, 7.444], [-4.399, -2.604, 7.444], [-15.451, -1.231, 8.015], [-6.331, -1.231, 8.015], [-10.893, -1.738, 8.015], [-10.893, 4.196, 8.015], [-7.828, 1.145, 8.986], [-7.828, -4.789, 8.986], [-3.268, 1.822, 8.986], [-12.389, 1.822, 8.986], [-5.278, 0.489, 9.333], [-14.399, 0.489, 9.333], [-9.838, -3.456, 9.333], [-9.838, 2.478, 9.333], [-7.317, 3.471, 9.818], [-7.233, -2.537, 9.787], [-11.796, -0.478, 9.74], [-2.672, -0.467, 9.788], [-9.132, -1.183, 10.204], [-9.349, 4.739, 10.379], [-13.723, -1.779, 10.175], [-4.684, -1.784, 10.248], [-10.704, -4.706, 11.153], [-10.671, 1.073, 11.069], [-6.069, 1.871, 11.137], [-15.36, 1.716, 11.186], [-8.187, 0.69, 11.583], [-17.1, 0.081, 11.826], [-12.618, -3.35, 11.606], [-12.663, 2.351, 11.382], [-14.502, -0.565, 12.098], [-5.679, -0.552, 12.081], [-10.048, -2.347, 12.114], [-10.437, 4.134, 12.698], [-12.128, -1.241, 12.666], [-3.767, -1.977, 13.102], [-7.069, 4.054, 12.942], [-7.844, -1.33, 12.807], [-3.857, 0.714, 12.996], [-13.53, 1.188, 13.287], [-9.12, 2.238, 13.168], [-8.65, -4.024, 13.181], [-1.432, 0.48, 13.458], [-10.875, 0.634, 13.498], [-5.689, 2.128, 13.554], [-6.179, -3.015, 13.382], [-14.36, -1.47, 15.107], [-17.85, -1.043, 15.064], [-19.766, -3.148, 15.364], [-21.492, -5.372, 15.581], [-18.932, 1.601, 15.65], [-20.996, -0.598, 15.4], [-22.902, -2.866, 15.522], [-24.865, -4.986, 15.288], [-22.085, 2.065, 15.427], [-24.13, -0.307, 14.999], [-26.012, -2.386, 15.396], [-16.465, -3.594, 15.369], [-27.264, 0.153, 15.297], [-29.192, -1.814, 15.186], [-12.739, -1.706, 17.649], [-16.018, -1.315, 17.55], [-17.981, -3.387, 17.625], [-19.85, -5.514, 17.699], [-17.271, 1.247, 17.688], [-19.263, -0.848, 17.643], [-21.206, -2.976, 17.707], [-23.202, -5.132, 17.678], [-20.597, 1.733, 17.726], [-22.563, -0.39, 17.625], [-24.473, -2.544, 17.698], [-23.846, 2.136, 17.608], [-25.732, 0.014, 17.589], [-27.712, -2.078, 17.686], [-14.365, -1.483, 19.95], [-17.622, -1.059, 19.95], [-19.576, -3.178, 19.95], [-21.531, -5.298, 19.95], [-18.925, 1.484, 19.95], [-20.879, -0.635, 19.95], [-22.834, -2.754, 19.95], [-24.788, -4.874, 19.95], [-22.182, 1.908, 19.95], [-24.136, -0.211, 19.95], [-26.091, -2.33, 19.95], [-16.319, -3.602, 19.95], [-27.394, 0.213, 19.95], [-29.348, -1.906, 19.95], [-12.736, -1.695, 22.28], [-15.993, -1.271, 22.28], [-17.948, -3.39, 22.28], [-19.902, -5.509, 22.28], [-17.296, 1.272, 22.28], [-19.251, -0.847, 22.28], [-21.205, -2.966, 22.28], [-23.159, -5.086, 22.28], [-20.554, 1.696, 22.28], [-22.508, -0.423, 22.28], [-24.462, -2.542, 22.28], [-23.811, 2.12, 22.28], [-25.765, 0.001, 22.28], [-27.719, -2.118, 22.28]]}, "notes_on_the_results": {"warnings": ["Relaxed from where they part, the two sides would give 3.83 J/m². The work to part is less, since a side lies lower when it's relaxed as it was first made.", "The ceramic itself would cleave for less than the work of adhesion, at 3.26 J/m².", "By PET-MAD's energies of known phases, these two would react, by 0.42 eV an atom. This is their contact before any new phase has grown."]}, "run_times": ["search of a film's placings with PET-MAD (120 atoms): 179 s on 16 vCPUs (AMD EPYC).", "r²SCAN+rVV10 relaxation of a slab, 5 runs (56 to 120 atoms): 83 to 1,522 s each on 16 vCPUs (Intel Xeon)."]}